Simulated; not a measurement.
{"formula": "VN", "space_group": "Fm-3m", "property": "dilute substitutional solute", "of": {"solute": "Ca", "on_the_site_of": "V"}, "method": {"name": "r²SCAN supercell, relaxed in a fixed cell and corrected for its strain", "program": "dft", "known_error": "In pure non-magnetic metals, plain r²SCAN missed 22 measured heats of solution by 0.13 eV on average and up to 0.5, 32 changes of volume by 0.6 Å³ and up to 3.8, with transition metals' the worst, and 18 bindings with a vacancy by 0.07 eV and up to 0.2, and all three heats at saturation were 0.3 to 0.7 eV too high; no compound was checked; no magnet was checked in this functional."}, "notes": ["One atom of Ca took the place of one of V in an antiferromagnetic supercell of 88 atoms that repeats every 9.7 Å, and the atoms were relaxed in the fixed cell.", "No site between the atoms was calculated. Each relaxation kept its starting symmetry, so a lower form with less would have been missed. Zero-point motion and the entropy of vibrations are left out.", "The remaining notes are on the crystal's structure and ground state.", "A real form can lie above another if it is made at high pressure or temperature. DFT can also misrank two forms, as r²SCAN puts rutile above anatase, and hcp Co above bcc.", "r²SCAN can give a metal moments that are too large, or that the real one lacks, and can choose the wrong order."], "caution": "Some of these results are doubtful; see the notes after them.", "structure": {"cell": {"a": 4.148}, "sites": [["V", "4a", 0, 0, 0], ["N", "4b", 0.5, 0.5, 0.5]], "relaxed_in": "r²SCAN", "starting_structure": "a measured one from the Crystallography Open Database"}, "values": {"replaces": "V", "heat_of_solution_from_its_element_eV": -0.37, "chemical_potential_of_the_replaced_atom_for_that_heat_from_its_element_eV": -1.42, "heat_of_solution_at_saturation_eV": 1.62, "change_of_volume_Å3_per_solute_atom": 7.7}, "ground_state": {"method": "r²SCAN", "program": "dft", "energy_above_hull_meV_per_atom": 132, "magnetic_order": "antiferromagnetic"}, "notes_on_the_results": {"notes": ["Its heat of solution on V is −0.37 eV, counted from fcc Ca (space group Fm-3m), so dissolving it gives off heat. That is for the growth of the host that favours the solute most, with a chemical potential, counted from the element at 0 K, of −1.42 eV for V, in equilibrium with N₂ gas at 1000 K and 1 bar. At saturation the heat on V is 1.62 eV, with chemical potentials, counted from the elements at 0 K, of −1.44 eV for Ca and −0.87 eV for V, in equilibrium with solid Ca₂VN₃ from the Materials Project. The higher that is, the less dissolves there. The other elements' sites weren't calculated, and may be cheaper.", "Relaxing moves the nearest atoms: 6 N by 0.15 Å outwards on average. By the cell's stress and the host's bulk modulus, each atom of Ca would swell the crystal by 7.7 Å³, or 86% of a mean atom's volume. For the fixed cell's strain, 0.04 eV has been taken off its energy there. For so large a misfit, larger cells changed the heats by up to 0.2 eV in our tests. The Ca has next to no moment.", "The remaining notes are on the crystal's structure and ground state.", "The crystal lies 132 meV per atom above another structure of this formula, one from the Materials Project in space group P-6m2.", "In its magnetic order, a distortion strains the crystal by up to 2.0%, which is averaged out in the structure that is given."]}, "run_times": {"this_property": ["Choice of a supercell: 2 s on 16 vCPUs (AMD EPYC).", "r²SCAN single point, 4 runs (spin-polarised): from 24 s (4 atoms, 4,620 k-points) to 8.2 min (88 atoms, 210 k-points) on 16 vCPUs (AMD EPYC), summing to 9.6 min.", "r²SCAN relaxation in a fixed cell, 2 runs (88 atoms, 3×3×3 k-mesh, spin-polarised): 1.8 min (5 steps) and 2.3 min (7 steps) on 16 vCPUs (AMD EPYC).", "Together these used 3.7 vCPU-hours.", "Its runs, timed or not, include those on the perfect crystal, but not any shared ones behind its elements' energies and its competing phases."]}}